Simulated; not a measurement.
{"formula": "Co8O2(TeO6)(AsO4)2", "space_group": "P2_1/c", "property": "a calculation that gave no result", "of": {"calculation": "the electrons' response", "settings": {"functional": "hse06"}}, "method": {"name": "the electrons' response in HSE06, for the crystal as relaxed in r²SCAN+U (U = 2.3 eV on Co)", "program": "dft"}, "notes": ["The remaining notes are on the crystal's structure and ground state.", "The crystal's structure is within 0.1 Å of space group Cmce.", "In our tests on oxides, the gap in r²SCAN with a U missed measured ones by 0.5 eV on average, and was about as often too wide as too narrow.", "r²SCAN+U can choose the wrong magnetic order, or give one to a crystal that really has none.", "With a U, an order of the d orbitals can distort a crystal far more than it really does."], "structure": {"cell": {"a": 12.238, "b": 8.494, "c": 6.033, "beta": 104.05}, "sites": [["Co", "4e", 0.1153, 0.1268, 0.555], ["Co", "4e", 0.1494, 0.7458, 0.3229], ["Co", "4e", 0.2721, 0.0272, 0.1353], ["Co", "4e", 0.3877, 0.7497, 0.9419], ["As", "4e", 0.3797, 0.1086, 0.6882], ["Te", "2a", 0, 0, 0], ["O", "4e", 0.0172, 0.7274, 0.5099], ["O", "4e", 0.1165, 0.0041, 0.8333], ["O", "4e", 0.1186, 0.0063, 0.2777], ["O", "4e", 0.2619, 0.7181, 0.6285], ["O", "4e", 0.2632, 0.23, 0.6297], ["O", "4e", 0.3717, 0.5054, 0.4127], ["O", "4e", 0.3729, 0.505, 0.9561], ["O", "4e", 0.4929, 0.2273, 0.7467]], "relaxed_in": "r²SCAN+U (U = 2.3 eV on Co)", "starting_structure": "a measured one from the Crystallography Open Database"}, "ground_state": {"method": "r²SCAN+U", "program": "dft", "energy_above_hull_meV_per_atom": 0, "magnetic_order": "antiferromagnetic"}, "notes_on_the_results": {"notes": ["It was stopped before it finished.", "The remaining notes are on the crystal's structure and ground state.", "The crystal's relaxation began in space group Cmce with 54 atoms in the primitive cell, and didn't keep that symmetry."]}, "run_times": {"this_calculation": ["HSE06 single point (54 atoms, 12 k-points, spin-polarised): 61 min on 16 vCPUs (Intel Xeon).", "HSE06 DFPT permittivity and Born charges with their ground state, with its SCF unconverged (54 atoms, 12 k-points, spin-polarised): 6.6 min on 32 vCPUs (Intel Xeon).", "HSE06 DFPT permittivity and Born charges with their ground state, unfinished (54 atoms, 12 k-points, spin-polarised): 10 h on 32 vCPUs (Intel Xeon).", "Together these used 340 vCPU-hours."]}}